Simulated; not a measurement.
{"series": "A metal's adatom takes a ligand from the terrace and desorbs (the metal and its face: W on W(110); the element that it takes: F; the atoms of that element that it already has: 1; the atoms of that element on the cell's terrace: 4)", "what_changes": "its other ligands, which are O atoms", "about": "These values are gathered from the members' own records, and the series may have further members that aren't given here. A pair of members is compared in the methods that have both. The methods disagree on it if two put it in opposite orders, each by more than any stated margin, and it's otherwise too close to tell if one is within that margin. Signs are counted likewise. A percentage is null where the mean size is within the margin. Agreement between methods doesn't show that they're right.", "quantities": [{"quantity": "the barrier to the ligand's uptake, from the lowest earlier minimum, in eV"}, {"quantity": "the reaction energy of the ligand's uptake, to the lowest adsorbed product found, in eV", "methods_and_checks": ["Plane-wave PAW DFT on slabs in the DFT code, with no zero-point terms. A learned potential proposed the structures, r²SCAN+rVV10 converged them, and any other method is a single point on those. This sort of step hasn't been checked against measurements. In a related check of 14 measured bonds of H, O, Cl and I atoms to metals, r²SCAN+rVV10 overbound by a mean 12% (28% in the four with a halogen), where RPBE erred by 5%. RPBE has no dispersion term, so can put a state that dispersion binds, as it does a large adsorbed molecule, far too high. The methods' agreement is therefore also counted without it."]}, {"quantity": "the desorption energy of the lowest adsorbed product found, in eV", "methods_and_checks": ["Plane-wave PAW DFT on slabs in the DFT code, with no zero-point terms. A learned potential proposed the structures, r²SCAN+rVV10 converged them, and any other method is a single point on those. This sort of step hasn't been checked against measurements. In a related check of 14 measured bonds of H, O, Cl and I atoms to metals, r²SCAN+rVV10 overbound by a mean 12% (28% in the four with a halogen), where RPBE erred by 5%. RPBE has no dispersion term, so can put a state that dispersion binds, as it does a large adsorbed molecule, far too high. The methods' agreement is therefore also counted without it."], "agreement": {"margin": 0.03, "all methods but RPBE": {"on_each_pair's_order": {"agree": 3, "disagree": 0}}, "all methods": {"on_each_pair's_order": {"agree": 3, "disagree": 0}}, "rev-vdW-DF2 against r²SCAN+rVV10": {"on_each_pair's_order": {"agree": 3, "disagree": 0}, "mean_difference": -0.513, "mean_absolute_difference_as_percent_of_the_mean_size": 9.4}, "RPBE against r²SCAN+rVV10": {"on_each_pair's_order": {"agree": 3, "disagree": 0}, "mean_difference": -1.73, "mean_absolute_difference_as_percent_of_the_mean_size": 31.7}}}, {"quantity": "the reaction energy, to the product in the gas, in eV", "methods_and_checks": ["Plane-wave PAW DFT on slabs in the DFT code, with no zero-point terms. A learned potential proposed the structures, r²SCAN+rVV10 converged them, and any other method is a single point on those. This sort of step hasn't been checked against measurements. In a related check of 14 measured bonds of H, O, Cl and I atoms to metals, r²SCAN+rVV10 overbound by a mean 12% (28% in the four with a halogen), where RPBE erred by 5%. RPBE has no dispersion term, so can put a state that dispersion binds, as it does a large adsorbed molecule, far too high. The methods' agreement is therefore also counted without it."], "agreement": {"margin": 0.03, "all methods but RPBE": {"on_each_pair's_order": {"agree": 3, "disagree": 0}}, "all methods": {"on_each_pair's_order": {"agree": 3, "disagree": 0}}, "rev-vdW-DF2 against r²SCAN+rVV10": {"on_each_pair's_order": {"agree": 3, "disagree": 0}, "mean_difference": -0.497, "mean_absolute_difference_as_percent_of_the_mean_size": 8.9}, "RPBE against r²SCAN+rVV10": {"on_each_pair's_order": {"agree": 3, "disagree": 0}, "mean_difference": -1.71, "mean_absolute_difference_as_percent_of_the_mean_size": 30.6}}}]}